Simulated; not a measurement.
{"formula": "Pr6N3S4Br", "space_group": "Pnma", "property": "surface energy and band edges", "of": {"face": "(1 0 3)", "termination": "Br (out of SBr), with PrS at 1.05 Å, PrBr at 1.31 Å, S at 1.43 Å, S (out of SBr) at 1.82 Å and S at 2.07 Å beneath it as cut"}, "method": {"name": "r²SCAN on a slab, with HSE06 for the band edges that are marked so", "program": "our DFT code", "known_error": "In our tests on ten faces, ionisation energies were on average 0.4 eV off in HSE06 and 0.8 in r²SCAN, and up to 1.1 and 1.7 too low (MgO), and seven faces' affinities 0.3 and 0.4 eV off on average, and up to 0.9 and 1.2; the surface energy is untested."}, "notes": ["The band edges given are the crystal's own.", "The surface stress is rough: in our test on one face of a metal, it went from 0.8 to 1.9 N/m with the mesh and the thickness.", "The cut isn't flat, but goes round some atoms.", "The cut breaks 12.2 Pr–S (2.96 to 3.23 Å) and 4.4 Pr–Br (3.15 to 3.23 Å) bonds per nm², for the two new faces together.", "The band edges leave out the 4f levels of Pr, which may really lie in the gap and set the ionisation energy or the affinity.", "The slab is bare and stoichiometric. A learned potential (PET-OMat) chose its cut and starting positions, from which r²SCAN relaxed it, with its middle held. A reconstruction may have been missed.", "The remaining notes are on the crystal's structure and ground state.", "Pr is calculated as trivalent, with its 4f electrons held in the core, so their moment and levels are left out. Its PAW file is pslibrary's, regenerated with an added f projector that was set by agreement with VASP.", "The gap in r²SCAN is typically 20 to 30% too narrow, by our tests."], "caution": "Some of these results are doubtful; see the notes after them.", "structure": {"cell": {"a": 11.599, "b": 4.066, "c": 27.593}, "sites": [["Pr", "4c", 0.0581, 0.25, 0.078], ["Pr", "4c", 0.0615, 0.25, 0.8072], ["Pr", "4c", 0.0994, 0.25, 0.5356], ["Pr", "4c", 0.1251, 0.25, 0.2835], ["Pr", "4c", 0.2549, 0.25, 0.6711], ["Pr", "4c", 0.2515, 0.25, 0.9359], ["N", "4c", 0.3867, 0.25, 0.7379], ["N", "4c", 0.4014, 0.25, 0.9861], ["N", "4c", 0.4381, 0.25, 0.6254], ["S", "4c", 0.2935, 0.25, 0.1023], ["S", "4c", 0.3095, 0.25, 0.3622], ["S", "4c", 0.357, 0.25, 0.4942], ["S", "4c", 0.3646, 0.25, 0.2355], ["Br", "4c", 0.4613, 0.25, 0.8627]], "relaxed_in": "r²SCAN", "starting_structure": "a measured one from the Crystallography Open Database", "slab": {"atoms": 168, "thickness_A": 21.6, "surface_cell": {"a": 4.07, "b": 44.41, "gamma": 90.0}}}, "values": {"surface_energy_J_per_m2": 0.78, "ionisation_energy_eV": 5.07, "electron_affinity_eV": 3.56, "ionisation_energy_hse06_eV": 5.48, "electron_affinity_hse06_eV": 3.39, "work_function_eV": 4.07, "gap_at_face_eV": 0.0, "tensile_surface_stress_averaged_over_directions_N_per_m": 0.1, "outer_atoms_move_out_from_slab_middle_A": {"Br": 0.78}}, "ground_state": {"method": "r²SCAN", "program": "our DFT code", "energy_above_hull_meV_per_atom": 0, "magnetic_order_without_4f_moments": "none"}, "notes_on_the_results": {"notes": ["Relaxing moves Br atoms by up to 1.2 Å, so the values are of a face that has rearranged, and may no longer end as it was cut.", "The face has states of its own at the Fermi level. Moments or a larger reconstruction could open a gap and lower the energy.", "HSE06 was run on a mesh that is coarse for a slab with no gap, so its band edges are less sure."]}, "run_times": {"this_property": ["The learned potential PET-OMat, first guess at the structure, which DFT may not use (56 atoms): 11 s on 4 vCPUs (AMD EPYC).", "The learned potential PET-OMat, screening and relaxations of candidate slabs, 4 runs: from 1.7 min (at most 128 atoms, 1 face) to 11 min (at most 200 atoms, 6 faces) on 16 vCPUs, summing to 28 min.", "Our DFT code, r²SCAN relaxation in a fixed cell, 11 runs (cell with vacuum): from 27 s (56 atoms, 4 k-points, 7 steps) to 5.0 min (112 atoms, 18 k-points, 8 steps) on 16 vCPUs (AMD EPYC), summing to 26 min.", "Our DFT code, r²SCAN single point, 17 runs: from 15 s (56 atoms, 5 k-points, cell with vacuum) to 7.5 min (168 atoms, 28 k-points, cell with vacuum) on 16 vCPUs, summing to 36 min.", "Our DFT code, r²SCAN single point with band energies, 5 runs: from 9 s (56 atoms, 10 k-points, bands at 1 k-point) to 20 min (168 atoms, 28 k-points, bands at 15 k-points, cell with vacuum) on 16 vCPUs, summing to 31 min.", "Our DFT code, HSE06 single point with band energies (56 atoms, 6 k-points, bands at 2 k-points): 49 min on 32 vCPUs (Intel Xeon).", "Our DFT code, HSE06 single point, 3 runs (cell with vacuum): from 27 min (56 atoms, 4 k-points) to 6.1 h (112 atoms, 5 k-points) on 32 vCPUs, summing to 9.6 h.", "Our DFT code, HSE06 single point (56 atoms, 5 k-points, cell with vacuum): 42 min on 16 vCPUs (AMD EPYC).", "Together these used 378 vCPU-hours.", "These runs were for 4 cuts of its faces together."]}}